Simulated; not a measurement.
{"formula": "InAl3As4", "space_group": "P-43m", "property": "a dopant's or impurity's charge states, levels and formation energy", "of": {"defect": "Ba on Al's site"}, "series": ["Guests on Al's site in InAl3As4 (P-43m)", "Ba on Al's site in different crystals"], "results": {"r²SCAN": {"method": {"name": "r²SCAN supercell at one k-point, searched from several starting structures in PBEsol, corrected for its size, and set against HSE06's band edges, with the energies of the states that are stable or nearly so from a larger supercell of 96 atoms", "program": "VASP 6.6.1 for the supercells and the alignment of the band edges, and our DFT code for the host's permittivities, gap in HSE06 and competing phases, with our own scripts for the search, the relaxations and the size correction", "known_error": "As it's run here, 23 levels of single acceptors were 0.20 eV from measured ones on average, or 48% of their mean depth, and mostly too deep. It gave no value for 1 more, which may be the harder ones. The tests of the method as it's run here weren't blind: the calculation, and our rules for which values count, were refined after results on those cases had been seen, though nothing was fitted to them. With earlier builds and no larger supercell, a blind test missed our pass mark on 15 acceptors, whose depths were 0.20 eV from measured ones on average (75% of the mean depth), and mostly too large. Localised holes have come out as much as 0.8 eV too deep, which for Zn in Ga₂O₃ was 108% of the measured depth. Formation energies were checked only for 8 interstitial 3d metals in Si, and were 0.43 eV (16%) from measured ones on average, and mostly too low.", "formation_energies": "They are VASP's, all raised by 0.01 eV, which is our DFT code's difference from it on single points at a charge of −1, each with its own elements. That is because VASP's PAW files here are lighter."}, "values": {"host_band_gap_in_HSE06_eV": 2.15, "stable_charges": [0, -1], "further_charges_may_be_stable": true, "transition_levels": [{"charges": "0/-1", "rests_on": "the carrier's orbital in the distorted cell without it, which avoids self-interaction", "above_valence_band_eV": 0.94, "below_conduction_band_eV": 1.21, "kind": "hole localised at the defect"}], "formation_energy_with_fermi_level_at_valence_band_top_eV": {"0": 3.1, "-1": 4.04}, "formation_energy_with_fermi_level_in_mid_gap_eV": 2.96, "growth_for_these_energies": {"favours_the_defect": "most", "chemical_potentials_from_elements_at_0_K_eV": {"Ba": -2.64, "Al": -1.1}, "in_equilibrium_with": ["the phases into which the crystal would decompose, in its place", "solid AlAs from the Materials Project", "solid BaAs₃ from the Materials Project", "solid Ba₃Al₃As₅ from the Materials Project"]}, "unpaired_electrons": {"0": 1, "-1": 0}}, "bader_charges": {"method": "Bader's partition of r²SCAN's density in our DFT code, on VASP's structures and spins, in units of e. They are usually much smaller than formal charges.", "by_the_cell's_charge": {"+1": {"guest": 1.31, "atom_that_it_replaces": 2.09, "nearest_neighbours": [{"element": "As", "count": 4, "mean_charge": -1.48, "in_the_perfect_crystal": -1.78}]}, "−1": {"atom_that_it_replaces": 2.09, "nearest_neighbours": [{"element": "As", "count": 4, "mean_charge": -1.71, "in_the_perfect_crystal": -1.78}]}}}, "second_code": {"method": "Our DFT code repeated the stable states in r²SCAN as single points on VASP's structures and spins, with its own PAW files and its own energies of the elements. It then searched each for a lower electronic state, with the spin free and the atoms held. The structures, the band edges, any change in a larger supercell and any hydrogen-like estimate are taken from the first calculation, so those aren't checked. For a localised carrier only the closed shell at its structure was repeated, since its energy is taken from that.", "levels_above_valence_band": {"(0/−1)": {"VASP_eV": 0.94, "dft_eV": 0.94, "difference_as_percent_of_the_gap": 0.1}}, "formation_energy_from_the_elements_in_mid_gap": {"VASP_eV": 1.4, "dft_eV": 1.42, "difference_as_percent": 0.8}, "search_by_charge": {"+1": "It found no state more than 0.05 eV lower.", "−1": "It found no state more than 0.05 eV lower."}}}, "HSE06": {"method": {"name": "HSE06 supercell at one k-point, with the atoms relaxed from where r²SCAN left them after a search in PBEsol, and corrected for its size, with r²SCAN's changes of energy in a larger supercell of 96 atoms", "program": "Our DFT code, after the semilocal runs in VASP 6.6.1, with our own scripts for the search, the relaxations and the size correction", "known_error": "As it's run here, 22 levels of single acceptors were 0.12 eV from measured ones on average, or 29% of their mean depth. It gave no value for 2 more, which may be the harder ones. The tests of the method as it's run here weren't blind: the calculation, and our rules for which values count, were refined after results on those cases had been seen, though nothing was fitted to them. It usually binds a localised hole less deeply than the study in r²SCAN does."}, "values": {"host_band_gap_eV": 2.15, "stable_charges": [1, 0, -1], "transition_levels": [{"charges": "+1/0", "above_valence_band_eV": 0.23, "below_conduction_band_eV": 1.92}, {"charges": "0/-1", "above_valence_band_eV": 0.8, "below_conduction_band_eV": 1.35}]}}, "DD-RSH-CAM": {"method": {"name": "DD-RSH-CAM supercell at one k-point, with the atoms relaxed from where r²SCAN left them after a search in PBEsol, and corrected for its size, with r²SCAN's changes of energy in a larger supercell of 96 atoms", "program": "Our DFT code, after the semilocal runs in VASP 6.6.1, with our own scripts for the search, the relaxations and the size correction", "known_error": "As it's run here, 20 levels of single acceptors were 0.53 eV from measured ones on average, or 122% of their mean depth, and mostly too deep. We count that as a miss. It gave no value for 4 more, which may be the harder ones. The tests of the method as it's run here weren't blind: the calculation, and our rules for which values count, were refined after results on those cases had been seen, though nothing was fitted to them. Localised holes have come out over 1 eV too deep, which for Li in MgO is over 150% of the measured depth."}, "values": {"host_band_gap_eV": 2.26, "stable_charges": [2, 1, 0, -1], "transition_levels": [{"charges": "+2/+1", "above_valence_band_eV": 0.03, "below_conduction_band_eV": 2.23}, {"charges": "+1/0", "above_valence_band_eV": 0.31, "below_conduction_band_eV": 1.95}, {"charges": "0/-1", "above_valence_band_eV": 0.91, "below_conduction_band_eV": 1.35}], "capture_of_a_carrier": {"charge_before": 0, "captures": "electron", "zero_phonon_line_eV": 1.35, "relaxation_energy_eV": 0.24, "mean_phonon_energy_meV": 23, "huang_rhys_factor": null, "classical_barrier_to_nonradiative_capture_eV": 1.31, "emission_peak_if_radiative_eV": 1.11, "emission_width_at_300_K_eV": 0.27}}}}, "formation_energy_from_the_elements_in_mid_gap": {"about": "The guest comes from its element at 0 K, and any atom that it replaces returns to its own, so no compound limits their chemical potentials. The Fermi level is in the middle of HSE06's gap, and each method has its own lowest charge there. The elements have r²SCAN's structures and magnetic orders in each method, but for weak moments and moves worth under 0.05 eV, and any change that r²SCAN found in a larger supercell is added in each. Unless it's noted otherwise, the r²SCAN and rev-vdW-DF2 values are VASP's, shifted by our DFT code's difference from it on single points in r²SCAN. The HSE06 value comes from the same code and supercells as its levels, with no dispersion forces. The rev-vdW-DF2 value comes from single points in VASP on r²SCAN's structures and spins, at each charge within 0.5 eV of the lowest in r²SCAN. HSE06's and rev-vdW-DF2's formation energies haven't been checked against measurements.", "r²SCAN": {"program": "VASP, shifted towards our DFT code", "charge": -1, "energy_eV": 1.42}, "HSE06": {"program": "our DFT code", "charge": -1, "energy_eV": 1.53, "by_charge_with_fermi_level_at_valence_band_top_eV": {"+1": 1.57, "0": 1.8, "−1": 2.61}}, "rev-vdW-DF2": {"program": "VASP, shifted towards our DFT code", "charge": -1, "energy_eV": 1.48}, "agreement": {"on_the_sign": "they agree", "spread_eV": 0.11, "spread_as_percent_of_the_mean_size": 7}}, "explaining_quantities": {"about": "These are for the first supercell, and the charges that came out stable, except those whose energy is only an estimate. Each functional relaxes from the last one's structure, and stops once it's predicted to gain under 8 meV more (16 in r²SCAN, after its first step), so distances may be a few hundredths of an Å off its own minimum, or still the last one's. One k-point can split bonds that should be equal, by as much as 6% for a soft centre in a narrow gap, and so a splitting of that size doesn't show a real distortion. A guest's move off its site may be false too. Orbitals are Kohn–Sham ones at the supercell's one k-point, which misses the band edges, and count from that functional's own valence-band top with no correction for the cell's charge, so they aren't transition levels. The nearest atoms needn't all be bonded.", "host_band_edges_on_r²SCAN's_structure_with_the_mean_potentials_aligned": {"r²SCAN": {"valence_band_top_eV": 0.0, "conduction_band_bottom_eV": 1.87}, "HSE06": {"valence_band_top_eV": -0.21, "conduction_band_bottom_eV": 1.94}}, "host_static_permittivity_in_r²SCAN_principal_values": [11.2, 11.2, 11.2], "r²SCAN": {"moments_and_shares": "within VASP's atomic spheres", "nearest_atoms_of_the_replaced_atom_Å": {"As": [2.47, 2.47, 2.47, 2.47]}, "by_charge": {"+1": {"is_settled": false, "nearest_atoms_Å": {"As": [2.92, 2.93, 3.16, 3.18]}, "guest_off_its_site_Å": 1.01, "largest_move_of_a_host_atom_Å": 0.96, "the_cell's_moment_μB": 0, "highest_filled_orbital": {"eV": -0.14, "percent_on_the_guest": 3}, "lowest_empty_orbital": {"eV": 0.21, "percent_on_the_guest": 8}}, "0": {"nearest_atoms_Å": {"As": [2.96, 2.98, 3.07, 3.1]}, "guest_off_its_site_Å": 0.8, "largest_move_of_a_host_atom_Å": 0.94, "percent_of_the_trapped_carrier_on_the_guest": 9}, "-1": {"nearest_atoms_Å": {"As": [3.01, 3.01, 3.04, 3.06], "Al": [3.69]}, "guest_off_its_site_Å": 0.64, "largest_move_of_a_host_atom_Å": 1.17, "the_cell's_moment_μB": 0, "highest_filled_orbital": {"eV": 0.41, "percent_on_the_guest": 7}, "lowest_empty_orbital": {"eV": 2.15, "percent_on_the_guest": 2}}}}, "HSE06": {"moments_and_shares": "Hirshfeld's and Voronoi's, in our DFT code", "nearest_atoms_of_the_replaced_atom_Å": {"As": [2.47, 2.47, 2.47, 2.47]}, "by_charge": {"+1": {"nearest_atoms_Å": {"As": [2.98, 2.98, 3.11, 3.13], "Al": [3.71, 3.71]}, "guest_off_its_site_Å": 0.93, "largest_move_of_a_host_atom_Å": 0.98, "the_cell's_moment_μB": 0, "highest_filled_orbital": {"eV": -0.25, "percent_on_the_guest": 5}, "lowest_empty_orbital": {"eV": 0.71, "percent_on_the_guest": 8}}, "0": {"nearest_atoms_Å": {"As": [2.97, 2.98, 3.09, 3.12], "Al": [3.69, 3.71]}, "guest_off_its_site_Å": 0.85, "largest_move_of_a_host_atom_Å": 0.97, "the_cell's_moment_μB": 1, "moment_on_the_guest_μB": 0.09, "highest_filled_orbital": {"eV": 0.06, "percent_on_the_guest": 8}, "lowest_empty_orbital": {"eV": 0.87, "percent_on_the_guest": 8}}, "-1": {"nearest_atoms_Å": {"As": [3.0, 3.0, 3.04, 3.07], "Al": [3.69]}, "guest_off_its_site_Å": 0.63, "largest_move_of_a_host_atom_Å": 1.15, "the_cell's_moment_μB": 0, "highest_filled_orbital": {"eV": 0.33, "percent_on_the_guest": 7}, "lowest_empty_orbital": {"eV": 2.47, "percent_on_the_guest": 2}}}}, "DD-RSH-CAM": {"moments_and_shares": "Hirshfeld's and Voronoi's, in our DFT code", "nearest_atoms_of_the_replaced_atom_Å": {"As": [2.47, 2.47, 2.47, 2.47]}, "by_charge": {"+2": {"nearest_atoms_Å": {"As": [3.08, 3.1, 3.11, 3.13], "In": [3.57], "Al": [3.7, 3.82]}, "guest_off_its_site_Å": 0.95, "largest_move_of_a_host_atom_Å": 1.28, "the_cell's_moment_μB": 1, "moment_on_the_guest_μB": 0.09, "highest_filled_orbital": {"eV": -0.36, "percent_on_the_guest": 3}, "lowest_empty_orbital": {"eV": 0.85, "percent_on_the_guest": 8}}, "+1": {"nearest_atoms_Å": {"As": [2.97, 2.99, 3.08, 3.1], "Al": [3.7, 3.71]}, "guest_off_its_site_Å": 0.94, "largest_move_of_a_host_atom_Å": 0.98, "the_cell's_moment_μB": 0, "highest_filled_orbital": {"eV": -0.28, "percent_on_the_guest": 4}, "lowest_empty_orbital": {"eV": 0.86, "percent_on_the_guest": 8}}, "0": {"nearest_atoms_Å": {"As": [2.97, 3.0, 3.08, 3.11], "Al": [3.7]}, "guest_off_its_site_Å": 0.83, "largest_move_of_a_host_atom_Å": 0.96, "the_cell's_moment_μB": 1, "moment_on_the_guest_μB": 0.09, "highest_filled_orbital": {"eV": 0.05, "percent_on_the_guest": 8}, "lowest_empty_orbital": {"eV": 1.04, "percent_on_the_guest": 8}}, "-1": {"nearest_atoms_Å": {"As": [3.0, 3.01, 3.04, 3.07], "Al": [3.69]}, "guest_off_its_site_Å": 0.63, "largest_move_of_a_host_atom_Å": 1.17, "the_cell's_moment_μB": 0, "highest_filled_orbital": {"eV": 0.34, "percent_on_the_guest": 7}, "lowest_empty_orbital": {"eV": 2.57, "percent_on_the_guest": 3}}}}}, "structure": {"host": {"relaxed_in": "r²SCAN", "relaxed_by": "our DFT code", "cell": {"a": 5.781}, "sites": [["In", "1a", 0, 0, 0], ["Al", "3c", 0, 0.5, 0.5], ["As", "4e", 0.2605, 0.2605, 0.2605]], "starting_structure": "an ordered model of a disordered alloy, made by putting other elements into a structure from the Materials Project or the Crystallography Open Database and relaxing it with the learned potential PET-OMat"}, "defect_in_r²SCAN": {"supercell_vectors_Å": [[-5.781, -5.781, 5.781], [-5.781, 5.781, 5.781], [-5.781, 0.0, -11.561]], "the_16_nearest_atoms_from_the_guest_by_charge_Å": {"+1, not settled": [["As", -0.91, -1.99, 1.94], ["As", -1.01, 1.93, -1.95], ["As", 2.53, 1.31, 1.36], ["As", 2.52, -1.43, -1.31], ["Al", -2.01, -0.07, 3.06], ["Al", -2.03, 3.06, 0.01], ["Al", -2.01, -0.04, -3.08], ["Al", -1.98, -3.11, 0.01], ["As", -3.2, 1.32, 1.36], ["As", -3.2, -1.41, -1.37], ["In", 1.1, 2.82, 2.86], ["In", 1.12, -2.91, -2.86], ["In", 1.11, 2.96, -3.0], ["In", 1.17, -3.07, 3.02], ["As", -0.48, 1.34, 4.35], ["As", -0.51, 4.34, 1.43]], "0": [["As", -1.22, 1.86, -1.96], ["As", -1.16, -2.0, 1.88], ["As", 2.4, 1.32, 1.39], ["As", 2.35, -1.5, -1.37], ["Al", -2.23, 2.98, -0.04], ["Al", -2.23, -0.12, 3.0], ["Al", -2.22, -0.07, -3.06], ["Al", -2.21, -3.12, 0.01], ["As", -3.43, 1.28, 1.32], ["As", -3.43, -1.45, -1.39], ["In", 0.87, 2.8, 2.85], ["In", 0.89, -2.96, -2.9], ["In", 0.88, 2.92, -3.01], ["In", 0.89, -3.1, 2.99], ["As", -0.7, 1.28, 4.32], ["As", -0.72, 4.3, 1.39]], "-1": [["As", 2.22, 1.1, 1.71], ["As", -1.28, -2.07, 1.78], ["As", -1.72, 1.64, -1.89], ["As", 2.08, -1.88, -1.24], ["Al", -2.58, 2.64, 0.13], ["In", 0.48, 2.58, -2.82], ["Al", -2.56, -0.39, -2.85], ["In", 0.54, 2.49, 3.07], ["Al", -2.51, -0.5, 3.09], ["As", -3.79, 0.96, 1.5], ["Al", -2.5, -3.39, 0.23], ["Al", 3.44, 2.51, 0.22], ["In", 0.53, -3.31, -2.71], ["Al", 3.39, -0.49, -2.69], ["As", -3.78, -1.79, -1.21], ["As", -1.02, 3.96, 1.54]]}}}, "notes": {"on all the methods": ["Charges from +3 to −1 were calculated, in a supercell of 48 atoms whose images lie 10.0 Å apart. There, at one mean-value k-point, away from Γ, VASP relaxed 81 defect structures with PBEsol, and then, with r²SCAN, the best at each charge that the defect held. A relaxation stops, often at its first step in the second functional, once it is predicted to gain under 4 meV more in the first or 8 meV in the second (16 after its first step), and that gain is counted. One that runs out of steps may have up to 50 meV left. The size correction (after Kumagai and Oba) uses a static permittivity of 11.2. Of the structures in PBEsol, 48 began from random distortions, at charges of +2, +1, 0 and −1. Where PBEsol left other forms near the best there, the lowest few were relaxed in r²SCAN too. Last, eight in PBEsol began from the best structure of a nearby charge. That stage, with its finds carried to nearby charges, lowered the first supercell's own state by 0.61 eV at +3 and 0.33 eV at +2. Since the first supercell's size can decide between close structures, five more of them, at charges of +1, 0 and −1, were relaxed in r²SCAN in a larger one too. No clearly lower state came of that.", "This Ba has no valence electron left to give once the defect's charge is −1, so at +1 the further holes are on the host's atoms.", "Only the nearest neighbours are listed, so longer bonds may be left out.", "Every value leaves out spin–orbit coupling, which in r²SCAN narrows the host's gap by 0.10 eV (5%).", "The host was relaxed with its symmetry kept. On a coarser k-mesh that both codes took, VASP's gap with the supercell's PAW files differs from our DFT code's in HSE06 by +0.001 eV (+0.0%), and in DD-RSH-CAM by +0.015 eV (+0.7%).", "DD-RSH-CAM's share of exact exchange comes from the electronic permittivity in r²SCAN, and wasn't made self-consistent. Fitted to the screening in the random-phase approximation on r²SCAN's bands, its inverse range is 1.19 Å⁻¹.", "The search can still miss a lower structure. In 91 settled defects of a random sample, twelve further random starting structures at each charge that they held lowered the least energy at some Fermi level by over 0.1 eV in 11, in r²SCAN's first supercell. The median of those falls was 0.4 eV (17% of the gap), and the largest 1.9 eV. Counting unstable charges too, 27 of 424 states fell by over 0.1 eV. This record's values include no such further random structures.", "At a charge of +2, the stage with random starts replaced the search's earlier state, for a gain of under 0.5 eV. That earlier state didn't go on to any larger supercell or hybrid, where it could be the lower. ", "To scale any error here, 0.1 eV is 4.6% of this crystal's gap in HSE06. The tests and other runs of ours that the methods' notes cite mostly used earlier builds of the programs."], "on r²SCAN": ["Aligned by the mean electrostatic potential, HSE06's valence-band top lies 0.21 eV below r²SCAN's, and its conduction-band bottom 0.07 eV above r²SCAN's, whose gap is 1.87 eV with the supercell's settings. Unless it is said below, a deep level stays put while those edges move, so its depth changes by that edge's shift.", "With r²SCAN, VASP also relaxed the states that are stable or nearly so in a larger supercell, of 96 atoms whose images lie 14.2 Å apart, and corrected them likewise. That changed their energies by +0.04 eV at +2, +0.08 eV at +1, +0.10 eV at 0, +0.07 eV at 0 with the hole trapped and +0.20 eV at −1. The results include those changes, while the structures are the first cell's. Any other charge takes the change of the nearest one that was repeated without a trapped carrier. Counting from the valence-band top, the first cell alone gave (+1/0) unsettled at 0.21 eV; (0/−1) at 0.80 eV. A still larger cell might move (0/−1) and the formation energy by up to as much again, either way.", "At the level (0/−1) the hole is localised on and around one As (one with 2 Al, 1 Ba and 1 In neighbours). Its energy is taken from the orbital that it empties, in the distorted cell with that orbital filled, since r²SCAN would spread it out, and moves with the valence-band top from r²SCAN to HSE06.", "At a charge of −1, it has 4 As at 3.01 to 3.06 Å, where Al had 4 As at 2.47 Å, and lies 0.6 Å off the site, and one As atom has moved 1.2 Å away from the defect's site. At a charge of +1, it has 4 As at 2.92 to 3.18 Å, where Al had 4 As at 2.47 Å, and lies 1.0 Å off the site, and 2 As atoms have moved 0.9 to 1.0 Å away from the defect's site. At a charge of 0 the defect has the localised hole. 32% of its orbital is on one As, with 27% on another As and 9% on one Ba, up to 5.4 Å away. The first As's 2 bonds to Al, of 2.40 Å, lengthen by 0.03 Å, its bond to In, of 2.58 Å, hardly changes, and its bond to Ba, of 3.04 Å, shortens by 0.07 Å. The As moves 0.25 Å relative to those neighbours.", "These energies put the crystal 11 meV per atom above its competing phases of other formulas, which is within the functional's error, so it is taken as level with them, which narrows the chemical potentials' range or fixes them.", "The following capture's numbers are only for information, and aren't settled, since the carrier is loosely trapped, and in an earlier test in GaN such a one's emission came out 0.8 eV too low, or 23% of its gap. At a charge of 0 the defect can capture an electron from the conduction-band bottom, which frees 1.22 eV. The atoms then move, by 7.7 amu^½ Å in mass-weighted distance, and give 0.20 eV to phonons, so the emission peaks at 1.02 eV. That relaxation includes its change of −0.04 eV from the first supercell to the larger one in r²SCAN, since that cell changed the two charges' energies unequally. Of the first supercell's 0.24 eV, 0.06 eV is the correction for the cell's size, mostly for the ions' polarisation beyond it. The motion and its forces are only those within the cell. By the forces that set off that motion, the phonons' mean energy is 22 meV, and so the Huang–Rhys factor is 8.9. That makes the band 0.16 eV wide at half its height in the cold, and 0.25 eV at 300 K. The two states' parabolas cross 1.3 eV up, which is the classical barrier to capture without light. Any error in HSE06's gap passes into these energies.", "The spin isn't settled, since in the first supercell, with two unpaired electrons the charge of +1 lies only about 0.06 eV higher than with none.", "The energy at a charge of +1 turns on whether one of its orbitals shifts with a band edge from r²SCAN to HSE06, so neither that nor its levels are settled. Whether a charge more positive than 0 is stable isn't known, since that turns on an energy that this method can't give.", "These numbers aren't settled, and are only for information. With the Fermi level at the valence-band top, the formation energy came out at 3.49 eV at a charge of +3, 2.97 eV at +2 and 2.90 eV at +1. Counted from the valence-band top, the runs put the level (+1/0) at 0.20 eV.", "The supercell's shape and volume were held, and the strain around this Ba reaches its images, so the formation energies may be too high or too low.", "In GaN, two holes that spread as far over their neighbours as this one still came out about 0.2 eV too deep, or 6% of its gap, in the larger supercell.", "The chemical potentials rest on energies at 0 K in r²SCAN, by our DFT code, of the elements, the host and any competing phases, each relaxed within its symmetry and searched for lower magnetic states in small cells. Those phases were picked from lists of known and predicted crystals by earlier calculations and learned potentials' estimates, so one may have been missed. Unmeasured cells that seem to be only the host with a little of the guest weren't counted."], "on HSE06": ["Our DFT code then relaxed the perfect cell and eight of the defect's structures in HSE06, on the same lattice. The perfect cell's atoms moved by up to 0.01 Å, which gained 0.00 eV, and the defect's structures were given the same moves beforehand. The valence-band top and the gap of 2.15 eV are HSE06's by our DFT code for the crystal's own cell, whose atoms were relaxed likewise, but on a k-mesh and with its symmetry kept. That hardly changed the gap.", "At each structure's end our DFT code searched for a lower electronic state, with the net spin free. The atoms were held in that search, so it can miss a state that is lower only once they have moved. At a charge of +1 the state that counts is that search's, with opposed moments and no net spin, and lies 0.12 eV below the state with no net spin from which the search began, which is part of its gain on relaxing.", "With r²SCAN, VASP also relaxed the states that are stable or nearly so in a larger supercell, of 96 atoms whose images lie 14.2 Å apart, and corrected them likewise. That changed their energies by +0.04 eV at +2, +0.08 eV at +1, +0.07 eV at 0 and +0.20 eV at −1. HSE06 wasn't run in that cell, and its energies at those charges are given the same changes. A still larger cell might move a level by up to as much again, either way. Any other charge takes the change of the nearest one that was repeated without a trapped carrier. Where its own hole is spread and not trapped, that state takes the change of the one without it.", "Counting from the valence-band top, the study from r²SCAN's energies, in the same gap, has (+1/0) unsettled at 0.20 eV; (0/−1) at 0.94 eV. That study's energy at a charge of 0 isn't plain r²SCAN's, whose self-interaction tends to spread a carrier. The trapped hole's energy is taken from its orbital, as calculated in the same structure without that carrier. Not all of that study's levels are settled.", "At a charge of −1, it has 4 As at 3.00 to 3.07 Å, where Al had 4 As at 2.47 Å, and lies 0.6 Å off the site, and one As atom has moved 1.2 Å away from the defect's site. At a charge of 0, with one unpaired electron and 57% of the atoms' spin on two As, it has 4 As at 2.97 to 3.12 Å, where Al had 4 As at 2.47 Å, and lies 0.9 Å off the site, and 2 As atoms have moved 0.9 to 1.0 Å away from the defect's site. At a charge of +1, it has 4 As at 2.98 to 3.13 Å, where Al had 4 As at 2.47 Å, and lies 0.9 Å off the site, and 2 As atoms have moved 0.9 to 1.0 Å away from the defect's site.", "The defect's own relaxation in HSE06 gained 0.03 eV at +3, 0.03 eV at +2, 0.14 eV at +1, 0.02 eV at 0 and 0.01 eV at −1. With self-interaction taken out, the study in r²SCAN traps a hole 0.94 eV from the valence-band top, at a charge of 0. Methods can differ by half an eV or more on such a carrier, even on one structure.", "The atoms then move, by 8.1 amu^½ Å in mass-weighted distance, and give 0.25 eV to phonons, so the emission peaks at 1.10 eV. Of that relaxation, 0.05 eV is the correction for the cell's size, mostly for the ions' polarisation beyond it. The motion and its forces are only those within the cell. By the forces that set off that motion, the phonons' mean energy is 22 meV. That makes the band 0.17 eV wide at half its height in the cold, and 0.27 eV at 300 K. The two states' parabolas cross 1.2 eV up, which is the classical barrier to capture without light. Any error in HSE06's gap passes into these energies. Stiff modes rule the phonons' mean energy, and far softer ones the atoms' motion, so that Huang–Rhys factor can't be trusted. This hybrid's light, as it's calculated here, wasn't checked against measurement.", "The search can miss holes that are trapped on separate anions, and the hybrid was given a further start for them only where its notes say so, on one choice of atoms. So a state with several holes may lie lower than any here, by some tenths of an eV or more, which would move or add levels on the valence band's side."], "on DD-RSH-CAM": ["Our DFT code then relaxed the perfect cell and eight of the defect's structures in DD-RSH-CAM, on the same lattice. The perfect cell's atoms hardly moved. The valence-band top and the gap of 2.26 eV are DD-RSH-CAM's by our DFT code for the crystal's own cell, whose atoms were relaxed likewise, but on a k-mesh and with its symmetry kept. That hardly changed the gap. DD-RSH-CAM's share of exact exchange falls from 100% at short range to 11% at long range, which is the inverse of the crystal's electronic permittivity, and is half way between at 0.4 Å.", "At each structure's end our DFT code searched for a lower electronic state, with the net spin free. The atoms were held in that search, so it can miss a state that is lower only once they have moved. At a charge of +1 the state that counts is that search's, with opposed moments and no net spin, and lies 0.09 eV below the state with no net spin from which the search began, which is part of its gain on relaxing.", "With r²SCAN, VASP also relaxed the states that are stable or nearly so in a larger supercell, of 96 atoms whose images lie 14.2 Å apart, and corrected them likewise. That changed their energies by +0.04 eV at +2, +0.08 eV at +1, +0.07 eV at 0 and +0.20 eV at −1. DD-RSH-CAM wasn't run in that cell, and its energies at those charges are given the same changes. A still larger cell might move a level by up to as much again, either way. Any other charge takes the change of the nearest one that was repeated without a trapped carrier. Where its own hole is spread and not trapped, that state takes the change of the one without it.", "Counting from the valence-band top, the study from r²SCAN's energies, in HSE06's gap of 2.2 eV, has (+1/0) unsettled at 0.20 eV; (0/−1) at 0.94 eV. That puts (0/−1) 1.22 eV below HSE06's conduction-band bottom. That study's energy at a charge of 0 isn't plain r²SCAN's, whose self-interaction tends to spread a carrier. The trapped hole's energy is taken from its orbital, as calculated in the same structure without that carrier. Not all of that study's levels are settled.", "At a charge of −1, it has 4 As at 3.00 to 3.07 Å, where Al had 4 As at 2.47 Å, and lies 0.6 Å off the site, and one As atom has moved 1.2 Å away from the defect's site. At a charge of 0, with one unpaired electron and 57% of the atoms' spin on two As, it has 4 As at 2.97 to 3.11 Å, where Al had 4 As at 2.47 Å, and lies 0.8 Å off the site, and 2 As atoms have moved 0.9 to 1.0 Å away from the defect's site. At a charge of +1, it has 4 As at 2.97 to 3.10 Å, where Al had 4 As at 2.47 Å, and lies 0.9 Å off the site, and 2 As atoms have moved 0.9 to 1.0 Å away from the defect's site. At a charge of +2, with one unpaired electron and 55% of the atoms' spin on one As, it has 4 As at 3.08 to 3.13 Å, 1 In at 3.57 Å and 1 Al at 3.70 Å, where Al had 4 As at 2.47 Å, and lies 0.9 Å off the site, and one As atom has moved 1.3 Å away from the defect's site, and two As have formed a bond of 2.55 Å.", "The defect's own relaxation in DD-RSH-CAM gained 0.02 eV at +3, 0.03 eV at +2, 0.11 eV at +1, 0.01 eV at 0 and 0.01 eV at −1. With self-interaction taken out, the study in r²SCAN traps a hole 0.94 eV from the valence-band top, at a charge of 0. Methods can differ by half an eV or more on such a carrier, even on one structure.", "The atoms then move, by 8.2 amu^½ Å in mass-weighted distance, and give 0.24 eV to phonons, so the emission peaks at 1.11 eV. Of that relaxation, 0.05 eV is the correction for the cell's size, mostly for the ions' polarisation beyond it. The motion and its forces are only those within the cell. By the forces that set off that motion, the phonons' mean energy is 23 meV. That makes the band 0.17 eV wide at half its height in the cold, and 0.27 eV at 300 K. The two states' parabolas cross 1.3 eV up, which is the classical barrier to capture without light. Any error in DD-RSH-CAM's gap passes into these energies. Stiff modes rule the phonons' mean energy, and far softer ones the atoms' motion, so that Huang–Rhys factor can't be trusted. This hybrid's light, as it's calculated here, wasn't checked against measurement.", "That near the valence-band top, and at so high a charge, (+2/+1) may not lie in the gap at all, given the error of the correction for the cell's size.", "The search can miss holes that are trapped on separate anions, and the hybrid was given a further start for them only where its notes say so, on one choice of atoms. So a state with several holes may lie lower than any here, by some tenths of an eV or more, which would move or add levels on the valence band's side."]}, "run_times": ["HSE06 single point, with a search for lower states, in our DFT code, 2 runs (48 atoms): 90 to 124 s each on 8 vCPUs (AMD EPYC, Intel Xeon).", "HSE06 relaxation, with a search for lower states, in our DFT code, 9 runs (48 atoms): 80 to 718 s each on 8 vCPUs (AMD EPYC, Intel Xeon).", "HSE06 band edges of the host in our DFT code, 2 runs (8 atoms): 7 to 12 s each on 16 vCPUs (AMD EPYC).", "HSE06 relaxation of the host's own cell in our DFT code (8 atoms): 13 s on 8 vCPUs (AMD EPYC).", "DD-RSH-CAM single point, with a search for lower states, in our DFT code, 2 runs (48 atoms): 80 to 121 s each on 8 vCPUs (AMD EPYC).", "DD-RSH-CAM relaxation, with a search for lower states, in our DFT code, 9 runs (48 atoms): 56 to 1,470 s each on 8 vCPUs (AMD EPYC, Intel Xeon).", "DD-RSH-CAM band edges of the host in our DFT code, 2 runs (8 atoms): 8 to 15 s each on 16 vCPUs (AMD EPYC).", "DD-RSH-CAM relaxation of the host's own cell in our DFT code (8 atoms): 19 s on 8 vCPUs (AMD EPYC).", "HSE06 single point of a reference in our DFT code, 2 runs (1 atoms): 9 to 11 s each on 8 vCPUs (AMD EPYC).", "r²SCAN single point, with a search for lower states, in our DFT code, 4 runs (48 atoms): 37 to 94 s each on 8 vCPUs (AMD EPYC, Intel Xeon).", "r²SCAN single point of a reference in our DFT code, 2 runs (1 atoms): 2 to 6 s each on 8 vCPUs (AMD EPYC, Intel Xeon)."]}